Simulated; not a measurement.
{"formula": "Cs3NdHo2Se6", "space_group": "C2/m", "property": "relaxed structure and formation energy", "method": {"name": "r²SCAN+rVV10", "program": "our DFT code"}, "notes": ["A learned potential took the relaxation's first steps, and DFT finished it. No distortion of lower symmetry was looked for, except any that an order of spins or orbitals brings, so the crystal may be unstable against one.", "The hull is built from a list of measured and predicted phases of these elements, in the same method. Most of those were relaxed by a learned potential and then loosely by DFT, which in a few left the potential's cell as it was.", "A label such as Cs1 counts that element's sites, in the structure's order.", "The formation energy is relative to bcc Cs, double hcp Nd, hcp Ho (taken without spin, though weak 5d moments would lower that metal by about 20 meV per atom in r²SCAN with 4f frozen) and trigonal Se.", "Our list of phases has no other structure of this formula, so none was compared.", "Nd and Ho are calculated as trivalent, with their 4f electrons held in the core, so those moments and levels are left out. Their PAW files are pslibrary's, regenerated with an added f projector that was set by agreement with VASP.", "Holding 4f in the core leaves false steps in formation energy from one lanthanide to the next. The energy above the hull mostly cancels these steps. A frozen 4f shell overstates the lanthanides' contraction. In our r²SCAN tests against measured cells, insulators' volumes were typically 2% too large with Pr or Nd and 1 to 2% too small with Dy to Tm, against 0.5% too large with Y, La or Lu.", "The gap in r²SCAN+rVV10 is usually too narrow, but the 4f levels that are left out, above all Pr's and Tb's, can really lie inside a wide gap, and make the real one narrower still."], "structure": {"cell": {"a": 7.342, "b": 12.72, "c": 8.669, "beta": 106.4}, "sites": [["Cs", "2a", 0, 0, 0], ["Cs", "4g", 0, 0.3359, 0], ["Nd", "2d", 0, 0.5, 0.5], ["Ho", "4h", 0, 0.1669, 0.5], ["Se", "4i", 0.2193, 0, 0.6872], ["Se", "8j", 0.2342, 0.3285, 0.6883]], "relaxed_in": "r²SCAN+rVV10", "before_relaxation": {"source": "a calculated one from the Alexandria database", "space_group": "C2/m", "cell": {"a": 7.451, "b": 12.907, "c": 8.745, "beta": 106.51}, "sites": [["Cs", "2a", 0, 0, 0], ["Cs", "4g", 0, 0.3353, 0], ["Nd", "2d", 0, 0.5, 0.5], ["Ho", "4h", 0, 0.1668, 0.5], ["Se", "4i", 0.2197, 0, 0.6859], ["Se", "8j", 0.2335, 0.3288, 0.6868]]}}, "values": {"formation_energy_eV_per_atom": -2.033, "energy_above_hull_meV_per_atom": 6, "band_gap_eV": 2.08, "gap_is_direct": false, "least_direct_gap_eV": 2.48, "density_g_per_cm3": 5.76, "volume_Å3_per_atom": 32.36, "magnetic_order_without_4f_moments": "none", "dimensions_of_bonding": 3, "is_polar": false, "nearest_neighbours_Å": {"Ho–Se": 2.87, "Nd–Se": 2.96, "Cs–Se": 3.52}, "neighbours": {"Cs1": "6 Se (2 at 3.52 and 4 at 3.59 Å)", "Cs2": "6 Se (2 at 3.54, 2 at 3.58 and 2 at 3.59 Å)", "Nd": "6 Se (2 at 2.96 and 4 at 2.97 Å) [NdSe₆ octahedron, angles 85 to 95°]", "Ho": "6 Se (4 at 2.87 and 2 at 2.88 Å) [HoSe₆ octahedron, angles 85 to 93°]", "Se1": "2 Ho at 2.87 Å, 1 Nd at 2.96 Å and 3 Cs (1 at 3.52 and 2 at 3.58 Å)", "Se2": "2 Ho at 2.87 and 2.88 Å, 1 Nd at 2.97 Å and 3 Cs (1 at 3.54 and 2 at 3.59 Å)"}, "lowest_mixture_of_other_formulas": [{"formula": "CsHoSe2", "space_group": "P6_3/mmc", "share_of_atoms": 0.667, "formation_energy_eV_per_atom": -2.042, "structure_is_by_analogy": true}, {"formula": "CsNdSe2", "space_group": "P6_3/mmc", "share_of_atoms": 0.333, "formation_energy_eV_per_atom": -2.032, "structure_is_by_analogy": true}], "energy_above_that_mixture_meV_per_atom": 6}, "notes_on_the_results": {"notes": ["Through its 6 Se, Nd shares edges with 6 Ho. Through its 6 Se, Ho shares edges with 3 Nd and 3 Ho. That count leaves out Cs.", "No moments survive from a start with parallel spins.", "The band gap is indirect, from Γ to the zone-boundary point k = (0, 1, 0). The least direct gap lies at a point near k = (0.5, 0.39, −0.5). Here k is in the reciprocal axes of the conventional cell."], "on_the_method": {"known_error": "On compounds with a large volume per atom in our tests, it missed measured formation enthalpies by 0.06 eV per atom and volumes by 1.7% on average. Its competing phases and elements may have used any of our builds. Put on one zero, their energies agreed within 0.13 meV per atom in nine of ten, but about one magnetic run in fifty ended in another state."}}, "run_times": {"relaxation_and_ground_state": ["The learned potential PET-OMat, first guess at the structure, which DFT may not use (12 atoms): 6 s on 4 vCPUs (Intel Xeon).", "Our DFT code, r²SCAN+rVV10 single point (12 atoms, 3×3×3 k-mesh, spin-polarised): 12 s on 4 vCPUs (AMD EPYC).", "Our DFT code, r²SCAN+rVV10 single point (12 atoms, 100 k-points): 12 s on 16 vCPUs (Intel Xeon).", "Our DFT code, r²SCAN+rVV10 relaxation (12 atoms, 3×3×3 k-mesh, 4 steps): 9 s on 16 vCPUs (Intel Xeon).", "Our DFT code, r²SCAN+rVV10 single point with band energies, 3 runs (12 atoms, 3×3×3 k-mesh): from 10 s (bands at 36 k-points) to 16 s (bands at 77 k-points) on 16 vCPUs (Intel Xeon), summing to 38 s.", "Together these used 17 vCPU-minutes."]}}